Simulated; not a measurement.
{"formula": "Gd(TeO3)F", "space_group": "P2_1/m", "property": "magnetic ordering temperature, exchange couplings and magnons", "method": {"name": "r²SCAN fit to collinear orders' energies, with a classical Monte Carlo", "program": "The DFT code and UppASD 6.0.2", "known_error": "Our tests had too few crystals with such spins to give its error."}, "notes": ["These values belong to the calculated collinear order, which may well not be the real one, and another order would have others.", "The couplings are from the energies of collinear orders, with the relaxed crystal held. 17 runs were made, in cells of up to 24 atoms. The k-meshes have 24 to 40 points.", "The model leaves out anisotropy, which can hold a collinear order against a small gain.", "The Curie–Weiss temperature is much rougher than an ordering temperature, and can have the wrong sign where couplings compete.", "A coupling's neighbours are the number of such pairs that an atom of its first site has, on average.", "With the same couplings, quantum spins S would have mean-field and Curie–Weiss temperatures (S + 1)/S times as large as these classical ones.", "The model leaves out the spins' dipolar energy, which matters where they order at a few kelvin.", "The values leave out spin–orbit coupling.", "The remaining notes are on the crystal's structure and ground state.", "The gap in r²SCAN is typically 20 to 30% too narrow, by our tests.", "r²SCAN can choose the wrong magnetic order, or give one to a crystal that really has none."], "caution": "Some of these results are doubtful; see the notes after them.", "structure": {"cell": {"a": 4.505, "b": 7.191, "c": 6.82, "beta": 94.78}, "sites": [["Gd", "2e", 0.0432, 0.25, 0.1241], ["Te", "2e", 0.7882, 0.25, 0.6399], ["O", "2e", 0.076, 0.25, 0.4631], ["O", "4f", 0.0608, 0.5692, 0.1794], ["F", "2e", 0.5426, 0.25, 0.1358]], "relaxed_in": "r²SCAN", "starting_structure": "a calculated one, made by putting other elements into a structure from the Materials Project or the Crystallography Open Database and relaxing it with the learned potential PET-OMat"}, "values": {"curie_temperature_K": null, "mean_field_temperature_K": null, "curie_weiss_temperature_K": -0.32, "model_keeps_the_order": false, "magnon_bandwidth_meV": null, "mean_spins_with_what_they_induce_μB": {"Gd": 7.0}, "chief_couplings": [{"pair": "Gd–Gd", "distance_Å": 3.98, "neighbours": 2, "J_meV": 0.04}, {"pair": "Gd–Gd", "distance_Å": 4.51, "neighbours": 2, "J_meV": -0.05}, {"pair": "Gd–Gd", "distance_Å": 5.82, "neighbours": 2, "J_meV": 0.0}, {"pair": "Gd–Gd", "distance_Å": 6.3, "neighbours": 2, "J_meV": -0.03}, {"pair": "Gd–Gd", "distance_Å": 6.82, "neighbours": 2, "J_meV": 0.01}, {"pair": "Gd–Gd", "distance_Å": 7.19, "neighbours": 2, "J_meV": -0.01}, {"pair": "Gd–Gd", "distance_Å": 7.26, "neighbours": 2, "J_meV": 0.0}]}, "ground_state": {"method": "r²SCAN", "program": "dft", "energy_above_hull_meV_per_atom": 37, "magnetic_order": "ferromagnetic", "kind_of_order_is_decided_in_this_method": false}, "notes_on_the_results": {"notes": ["They are fitted to E = −Σ J e·e over pairs of unit vectors, so a positive J favours parallel spins. There are 7 couplings, out to 7.3 Å, which take in those of longer bonds. The fit has no separate term for one bond within that reach, at 6.19 Å, so its coupling is either missing or taken in by others. The fit misses the energies by 0.00 meV per spin, where those energies span 0.25 meV per spin. One of the orders lies 0.15 meV per spin below the calculated order.", "All of one atom's couplings add up to: Gd −0.08 meV.", "Cooled in UppASD, the model ends in another collinear order, 0.15 meV per spin below this order. In that state the Gd–Gd pairs at 4.51 Å that are parallel in this order have a mean cosine of −1.00, and the Gd–Gd pairs at 6.30 Å that are parallel in this order have a mean cosine of −1.00.", "In a classical Monte Carlo (UppASD) the cooled state orders at 0.54 K, against 0.83 K in mean field. Since that state isn't the collinear order that was calculated, neither of its temperatures is given as a value.", "The remaining notes are on the crystal's structure and ground state.", "The magnetic order is undecided, since the lowest states are too close to rank with confidence."]}, "run_times": {"this_property": ["r²SCAN single point, 2 runs (12 atoms, 40 k-points, spin-polarised): 22 to 29 s each on 4 vCPUs (Intel Xeon).", "r²SCAN single point, 15 runs (24 atoms, spin-polarised): from 7 s to 20 s (both of those: 24 k-points) on 16 vCPUs, summing to 3.1 min.", "UppASD, classical Heisenberg Monte Carlo temperature scan with the model's ground state (2 spins and 14 couplings per cell, supercells of some thousands of spins): 20 s on 16 vCPUs (AMD EPYC).", "Together these used 59 vCPU-minutes."]}}